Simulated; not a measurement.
{"formula": "Ti2VO2(PO4)2", "space_group": "P2_1/c", "property": "magnetic ordering temperature, exchange couplings and magnons", "method": {"name": "r²SCAN+U (U = 1.4 eV on Ti and 1 eV on V) fit to collinear orders' energies, with a classical Monte Carlo", "program": "The DFT code and UppASD 6.0.2", "known_error": "On oxides and fluorides with a U it was mostly too low, and came within a quarter of the measured ordering temperature for 7 of 9 in our first test but only 1 of 11 in a second, where it gave 0.1 to 2 times the measured one, and it was far too high for a ferromagnetic iodide."}, "notes": ["These values belong to the calculated collinear order, which may well not be the real one, and another order would have others.", "The couplings are from the energies of collinear orders, with the relaxed crystal held. 17 runs were made, in cells of up to 60 atoms. The k-meshes have 32 to 60 points.", "The model leaves out anisotropy, which can hold a collinear order against a small gain.", "The Curie–Weiss temperature is much rougher than an ordering temperature, and can have the wrong sign where couplings compete.", "A coupling's neighbours are the number of such pairs that an atom of its first site has, on average.", "With the same couplings, quantum spins S would have mean-field and Curie–Weiss temperatures (S + 1)/S times as large as these classical ones.", "With a U the couplings and magnons may still be too strong. Classical spins order too low, which can hide that in the temperature.", "The remaining notes are on the crystal's structure and ground state.", "In our tests on oxides, the gap in r²SCAN with a U missed measured ones by 0.5 eV on average, and was about as often too wide as too narrow.", "r²SCAN+U can choose the wrong magnetic order, or give one to a crystal that really has none."], "caution": "Some of these results are doubtful; see the notes after them.", "values": {"neel_temperature_K": null, "mean_field_temperature_K": null, "curie_weiss_temperature_K": 0.15, "model_keeps_the_order": false, "magnon_bandwidth_meV": null, "mean_spins_with_what_they_induce_μB": {"V": 3.0}, "chief_couplings": [{"pair": "V–V", "distance_Å": 5.22, "neighbours": 4, "spins": "opposed", "J_meV": -0.17}, {"pair": "V–V", "distance_Å": 7.33, "neighbours": 2, "spins": "parallel", "J_meV": 0.13}, {"pair": "V–V", "distance_Å": 7.38, "neighbours": 2, "spins": "parallel", "J_meV": 0.03}, {"pair": "V–V", "distance_Å": 7.44, "neighbours": 2, "spins": "parallel", "J_meV": 0.06}, {"pair": "V–V", "distance_Å": 7.44, "neighbours": 6, "spins": "67% opposed", "J_meV": 0.05}]}, "structure": {"cell": {"a": 7.377, "b": 7.442, "c": 7.334, "beta": 119.29}, "sites": [["Ti", "4e", 0.2658, 0.2239, 0.7901], ["V", "2a", 0, 0, 0], ["P", "4e", 0.2476, 0.6221, 0.9982], ["O", "4e", 0.0589, 0.7482, 0.909], ["O", "4e", 0.2224, 0.0041, 0.3201], ["O", "4e", 0.2309, 0.1621, 1.0026], ["O", "4e", 0.2598, 0.5101, 0.1786], ["O", "4e", 0.4419, 0.7374, 0.0744]], "relaxed_in": "r²SCAN+U (U = 1.4 eV on Ti and 1 eV on V)", "starting_structure": "a guess, made by putting other elements into another crystal's structure, and relaxing or resizing it with learned potentials"}, "ground_state": {"method": "r²SCAN+U", "program": "dft", "energy_above_hull_meV_per_atom": 0, "magnetic_order": "antiferromagnetic", "kind_of_order_is_decided_in_this_method": false}, "notes_on_the_results": {"notes": ["They are fitted to E = −Σ J e·e over pairs of unit vectors, so a positive J favours parallel spins. There are 6 couplings, out to 7.4 Å, which take in those of longer bonds. The fit misses the energies by 0.01 meV per spin, where those energies span 0.89 meV per spin.", "All of one atom's couplings add up to: V +1.01 meV. In such a sum each counts as positive where it favours this order. In the model, parallel spins lie 0.49 meV per spin above this order, with the structure held.", "Cooled in UppASD, the model ends in another collinear order, 0.03 meV per spin below this order. That gain is 4.8% of the cooled state's energy. In that state the V–V pairs at 7.44 Å that are opposed in this order have a mean cosine of +1.00, and the V–V pairs at 7.44 Å that are parallel in this order have a mean cosine of 0.00.", "In a classical Monte Carlo (UppASD) the cooled state orders at 2.6 K, against 4.1 K in mean field. Since that state isn't the collinear order that was calculated, neither of its temperatures is given as a value.", "The remaining notes are on the crystal's structure and ground state.", "The magnetic order is undecided, since the lowest states are too close to rank with confidence.", "The gap depends on the order: in r²SCAN+U and on the same k-points, another state, with a net moment of 3.0 μB per formula unit, has a gap that is 0.06 eV narrower."]}, "run_times": {"this_property": ["r²SCAN+U single point, 17 runs (spin-polarised): from 21 s (30 atoms, 60 k-points) to 89 s (60 atoms, 36 k-points) on 16 vCPUs (AMD EPYC), summing to 14 min.", "UppASD, classical Heisenberg Monte Carlo temperature scan with the model's ground state (2 spins and 16 couplings per cell, supercells of some thousands of spins): 22 s on 16 vCPUs (Intel Xeon).", "Together these used 3.9 vCPU-hours."]}}